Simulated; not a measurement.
{"formula": "LiNbO3", "space_group": "C2/m", "property": "elastic stiffness", "method": {"name": "r²SCAN, from the stresses under strains of about 1% with the atoms relaxed, at 0 K", "program": "dft", "known_error": "In our tests of r²SCAN on semiconductors and insulators without moments, the bulk modulus was typically 6% from the measured one (167 crystals), and the shear modulus 4%, mostly too high (57)."}, "notes": ["The constants are the independent ones, in Voigt's notation, with x along a and y in the plane of a and b.", "The remaining notes are on the crystal's structure and ground state.", "In a wide-gap oxide of Ti, V, Nb, Ta, Mo or W, the gap in r²SCAN is typically 0 to 15% below the measured edge of absorption, by our tests."], "values": {"bulk_modulus_GPa": null, "shear_modulus_GPa": null, "young_modulus_GPa": null, "poisson_ratio": null, "elastically_stable": false, "elastic_constants_GPa": {"C11": 199, "C12": 80.0, "C13": -7.5, "C22": 211, "C23": 0.9, "C33": 98.9, "C44": -18.4, "C55": 26.6, "C66": 18.5, "C15": -7.1, "C25": -25.2, "C35": -22.0, "C46": -24.4}, "density_g_per_cm3": 4.07}, "measured": ["Measured on LiNbO3 (R3c): density 4700 kg/m³ (single crystal, trigonal 3m).", "Measured on LiNbO3 (point group 3m, R3c): density 4.7 g/cm³ (single crystal)."], "structure": {"cell": {"a": 5.041, "b": 9.671, "c": 5.055, "beta": 101.52}, "sites": [["Li", "4g", 0, 0.1643, 0], ["Nb", "4h", 0, 0.344, 0.5], ["O", "4i", 0.3027, 0, 0.2977], ["O", "8j", 0.2434, 0.2917, 0.2637]], "relaxed_in": "r²SCAN", "starting_structure": "a calculated one from the Materials Project"}, "ground_state": {"method": "r²SCAN", "program": "dft", "energy_above_hull_meV_per_atom": 60, "magnetic_order": "none"}, "notes_on_the_results": {"notes": ["The crystal is mechanically unstable, and has no moduli: a strain in the proportions ε₄ = 1, ε₆ = 0.5 lowers its energy.", "The remaining notes are on the crystal's structure and ground state.", "The crystal lies 60 meV per atom above another structure of this formula, a measured one (COD 2101175) in space group R3c."]}, "run_times": {"this_property": ["r²SCAN relaxation in a fixed cell for the elastic constants, 9 runs (10 atoms, 162 k-points): from 3 s (2 steps) to 22 s (8 steps) on 16 vCPUs, summing to 1.7 min."]}}